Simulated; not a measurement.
{"formula": "K3Mg(CO3)(PO4)", "space_group": "Pmmn", "property": "band gap", "method": {"name": "HSE06, without phonons or spin–orbit coupling, but for the values that name the coupling", "program": "dft"}, "notes": ["Coordinates of k are in the reciprocal axes of the conventional cell."], "structure": {"origin_choice": 2, "cell": {"a": 5.606, "b": 6.785, "c": 9.388}, "sites": [["K", "2a", 0.25, 0.25, 0.0696], ["K", "4e", 0.25, 0.5111, 0.7068], ["Mg", "2b", 0.25, 0.75, 0.35], ["C", "2b", 0.25, 0.75, 0.081], ["P", "2a", 0.25, 0.25, 0.421], ["O", "2b", 0.25, 0.75, 0.9448], ["O", "4e", 0.25, 0.0647, 0.3261], ["O", "4f", 0.0256, 0.25, 0.5161], ["O", "4f", 0.5529, 0.25, 0.8466]], "relaxed_in": "r²SCAN", "starting_structure": "a calculated one from the Alexandria database"}, "values": {"band_gap_eV": 6.58, "gap_type": "direct", "valence_top_at": "Γ", "conduction_bottom_at": "Γ", "least_direct_gap_eV": 6.58, "band_gap_with_spin_orbit_eV": 6.58}, "ground_state": {"method": "r²SCAN", "program": "dft", "energy_above_hull_meV_per_atom": 0, "band_gap_eV": 5.45, "magnetic_order": "none"}, "notes_on_the_results": {"notes": ["The valence bands are as high at a point near k = (0, 0.33, 0), to within 0.01 eV.", "Spin–orbit coupling doesn't change the gap in r²SCAN on this structure, and so is taken not to change HSE06's."], "on_the_method": {"known_error": "In our tests on 19 crystals other than halides to which it gave over 6 eV, HSE06 missed the measured gap, mostly an edge of absorption, by 0.65 eV on average, and was usually too narrow."}}, "run_times": {"this_property": ["HSE06 single point with band energies (26 atoms, 18 k-points, bands at 8 k-points): 31 s on 16 vCPUs (Intel Xeon).", "r²SCAN+SOC single point with band energies (26 atoms, 36 k-points, with a search for the band edges over many further k-points): 15 s on 16 vCPUs (AMD EPYC).", "Together these used 12 vCPU-minutes.", "Of these, the runs added for a study of the band edges with spin–orbit coupling (methods run: r²SCAN+SOC) used 4.0 vCPU-minutes.", "A calculation may also rest on runs that weren't added for it."]}}